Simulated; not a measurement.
{"formula": "NaCdAlF6", "space_group": "Pnma", "property": "relaxed structure and formation energy", "method": {"name": "r²SCAN", "program": "dft", "known_error": "On oxides and halides in our tests, it missed measured formation enthalpies by 0.07 eV per atom and volumes by 1% on average. Its competing phases and elements may have used any of our builds. Put on one zero, their energies agreed within 0.13 meV per atom in nine of ten, but about one magnetic run in fifty ended in another state."}, "notes": ["A learned potential took the relaxation's first steps, and DFT finished it. No distortion of lower symmetry was looked for, except any that an order of spins or orbitals brings, so the crystal may be unstable against one.", "The hull is built from a list of measured and predicted phases of these elements, in the same method. Most of those were relaxed by a learned potential and then loosely by DFT, which in a few left the potential's cell as it was.", "A label such as F1 counts that element's sites, in the structure's order.", "The formation energy is relative to bcc Na, hcp Cd, fcc Al and F₂ molecules.", "Our list of phases has no other structure of this formula, so none was compared.", "The gap of a halide in r²SCAN is typically 25 to 35% too narrow, by our tests."], "values": {"formation_energy_eV_per_atom": -3.242, "energy_above_hull_meV_per_atom": 0, "cohesive_energy_eV_per_atom": 4.47, "band_gap_eV": 5.66, "gap_is_direct": false, "least_direct_gap_eV": 5.7, "density_g_per_cm3": 4.09, "volume_Å3_per_atom": 12.48, "magnetic_order": "none", "dimensions_of_bonding": 3, "is_polar": false, "nearest_neighbours_Å": {"Al–F": 1.76, "Cd–F": 2.25, "Na–F": 2.27}, "neighbours": {"Na": "6 F (1 at 2.27, 3 at 2.30 and 2 at 2.50 Å) [NaF₆ octahedron, uneven bonds, angles 73 to 106°]", "Cd": "7 F at 2.25 to 2.30 Å", "Al": "6 F at 1.76 to 1.83 Å [AlF₆ octahedron, angles 87 to 93°]", "F1": "1 Al at 1.76 Å and 2 Na at 2.30 Å", "F2": "3 Cd (1 at 2.25 and 2 at 2.28 Å) and 1 Na at 2.30 Å", "F3": "1 Al at 1.82 Å and 2 Cd at 2.30 Å", "F4": "1 Al at 1.80 Å, 1 Cd at 2.25 Å and 1 Na at 2.27 Å", "F5": "1 Al at 1.83 Å, 1 Cd at 2.29 Å and 2 Na at 2.50 Å", "F6": "2 Al at 1.82 Å (175° apart)"}, "shortest_distances_of_other_pairs_Å": {"Cd–Al": 3.23, "Cd–Cd": 3.5, "Na–Al": 3.6, "Na–Na": 3.64, "Al–Al": 3.64, "Na–Cd": 3.71}, "lowest_mixture_of_other_formulas": [{"formula": "Na5Al3F14", "space_group": "P4/mnc", "share_of_atoms": 0.489, "formation_energy_eV_per_atom": -3.521, "structure_is_from": "the Materials Project"}, {"formula": "CdF2", "space_group": "Fm-3m", "share_of_atoms": 0.333, "formation_energy_eV_per_atom": -2.495, "structure_is_from": "the Materials Project"}, {"formula": "AlF3", "space_group": "R-3c", "share_of_atoms": 0.178, "formation_energy_eV_per_atom": -3.87, "structure_is_from": "the Materials Project"}], "energy_above_that_mixture_meV_per_atom": -1}, "measured": ["Measured at an unlisted temperature: a = 12.506 Å, b = 3.641 Å and c = 9.902 Å (Journal of Solid State Chemistry, 1990; COD 1000419). The relaxed volume is 0.4% smaller. In the measured cell, the relaxed fractional coordinates put every atom within 0.04 Å of its measured place.", "Measured: volume 12.52 Å³/atom (diffraction)."], "structure": {"cell": {"a": 12.444, "b": 3.643, "c": 9.906}, "sites": [["Na", "4c", 0.086, 0.25, 0.175], ["Cd", "4c", 0.3799, 0.25, -0.0019], ["Al", "4c", 0.1638, 0.25, 0.8182], ["F", "4c", 0.0252, 0.25, 0.8529], ["F", "4c", 0.0415, 0.25, 0.4003], ["F", "4c", 0.1436, 0.25, 0.6366], ["F", "4c", 0.1988, 0.25, 0.9949], ["F", "4c", 0.3081, 0.25, 0.7847], ["F", "4c", 0.334, 0.25, 0.3114]], "relaxed_in": "r²SCAN", "before_relaxation": {"source": "a measured one from the Crystallography Open Database", "space_group": "Pnma", "cell": {"a": 12.506, "b": 3.641, "c": 9.902}, "sites": [["Na", "4c", 0.0858, 0.25, 0.1745], ["Cd", "4c", 0.3803, 0.25, 0.0002], ["Al", "4c", 0.1646, 0.25, 0.8198], ["F", "4c", 0.0272, 0.25, 0.8557], ["F", "4c", 0.0426, 0.25, 0.4023], ["F", "4c", 0.1433, 0.25, 0.6389], ["F", "4c", 0.2, 0.25, 0.9954], ["F", "4c", 0.3075, 0.25, 0.7862], ["F", "4c", 0.3337, 0.25, 0.3132]]}}, "notes_on_the_results": {"notes": ["Through its 6 F, Na shares edges with 2 Na and 2 Cd, and corners with 2 Cd and 5 Al. Through its 7 F, Cd shares edges with 2 Na, 4 Cd and 1 Al, and corners with 2 Na and 2 Al. Through its 6 F, Al shares an edge with 1 Cd, and corners with 5 Na, 2 Cd and 2 Al (Al–F–Al 175°).", "The relaxed crystal is itself among the listed phases, one from the Materials Project, and the Materials Project or the COD lists a sample in its space group.", "No moments survive from a start with parallel spins.", "The band gap is indirect, from a point near k = (0.06, 0.44, 0.17) to Γ. The least direct gap lies at Γ. Here k is in the reciprocal axes of the conventional cell."]}, "run_times": {"relaxation_and_ground_state": ["The learned potential PET-MAD, first guess at the structure, which DFT may not use (36 atoms): 21 s on 4 vCPUs (AMD EPYC).", "r²SCAN single point (36 atoms, 20 k-points, spin-polarised): 25 s on 4 vCPUs (AMD EPYC).", "r²SCAN single point (36 atoms, 80 k-points): 14 s on 16 vCPUs (Intel Xeon).", "r²SCAN relaxation (36 atoms, 20 k-points, 5 steps): 10 s on 16 vCPUs (Intel Xeon).", "r²SCAN single point with band energies, 2 runs (36 atoms, 20 k-points): 11 s (bands at 19 k-points) and 19 s (bands at 67 k-points) on 16 vCPUs (AMD EPYC).", "Together these used 17 vCPU-minutes."]}}